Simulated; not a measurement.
{"step": "Hf–O + H₂ → Hf–H + H–O", "site": "one of the stack's own Hf–O bonds", "place": "1.4 Å into the amorphous HfSiO₄ from interface 1, the upper (001) face of Si under HfSiO₄", "stack": "HfSiO₄ on Si(001)", "series": ["the reactions of one bond (at Hf196–O105, one of the stack's own Hf–O bonds) in a stack of HfSiO₄ on Si(001), by the reagent", "the step X–Y + H₂ → X–H + H–Y (X and Y are the bond's own atoms), at the bonds of one interface in a stack of HfSiO₄ on Si(001), at interface 1, the upper (001) face of Si under HfSiO₄"], "model": "The clean cell has 234 atoms and is 10.9 × 10.9 Å in the plane. It repeats 17 Å of Si and 16 Å of amorphous HfSiO₄, with no vacuum. The cell is a periodic stack of 17 Å of Si(001), at its own r²SCAN lattice in the plane, and 16 Å of amorphous HfSiO₄, of about 5.5 g/cm³. The channel's two faces have 24 Si–O and 4 Si–H bonds, and 2 Si–Si between their own atoms. The film has just enough oxygen to close every shell. The learned potentials NEP89 and PET-MAD melted the film and cooled it over about 160 ps, with restraints that kept the faces' chosen bonds, the layers and a small dipole, and kept it from crystallising. It was chosen from several such quenches for a clean gap and a weak field in the channel, in r²SCAN. r²SCAN made and undid 24 defects in it, to let it settle, and relaxed its atoms and its period. A real interface has many local structures, and this is only one model.", "method": "Plane-wave PAW DFT in our DFT code, with waves that fade out about a cutoff of 510 eV and end at 561, the one k-point (¼, ¼, ¼) and 0.01 eV of Gaussian smearing. A model of springs sketched routes for this step, with its possible partners and the sides from which they meet. PET-MAD and another learned potential followed those, and proposed 3 routes. The meta-GGA r²SCAN took a single point at each one's top, and relaxed the ends of each, with all atoms free in a fixed lattice. It ran a climbing-image nudged elastic band of five inner images on 2 of them, and the one with about the lowest top is given, with a preference for the named bonds and for low ends. The screened hybrid HSE06 then relaxed that route's ends and band again. The values in the double range-separated hybrid HISS are single points on HSE06's structures. The values in r²SCAN+rVV10 and the GGA RPBE are single points on r²SCAN's structures. The periodic images of each stage's fitted dipole are removed by this study's own model of layered dielectrics. Every functional's start, top and end were solved with a search for lower electronic states. This is one step at one site of one model, and another mechanism can be lower. The energies have no vibrations, tunnelling or temperature.", "known_errors": "Against 10 measured activation energies of H₂'s reaction with dangling bonds and of the H's loss, with zero-point terms, HSE06 was 0.35 eV off on average (16% of their size). That missed our marks, but beat predicting no change between like cases. The others' mean misses were: HISS 0.36 eV (17%), r²SCAN 0.39 eV (18%). At the Si and Ge of a channel, its barriers counted from H₂ in the gas were on average 0.33 eV too low (21%), and its energies to free an H atom 0.48 eV too high (18%). Some of the measured barriers count from H₂ dissolved in the oxide, which could move that first error by 0.1 eV (6%) either way. Those are all in Si, SiGe, SiC or SiO₂, and no other material's, passivant's or step's energy was checked. In 162 cases drawn at random, a wider search from another seed found a top over 0.1 eV lower in r²SCAN for 11, by up to 1.05 eV (65% of its barrier). In 124 cases, VASP's r²SCAN barrier on the same structures differed by 0.01 eV on average (0.9%).", "notes": ["The two paths differ in whether O107–Hf172 changes, so some of the functionals' spread may come from that."], "conventions": "The reaction energy is the end's less the start's. Each is this route's own local minimum, with the reactants or the products side by side, and their lowest form can lie well under it. Atoms keep their numbers in the clean stack, but for added ones and the site's own H, which follow those, and z runs across the layers. Each near atom is given in one periodic image, so a bond may cross the cell's edge. An IAO charge is an atom's charge in our DFT code's intrinsic atomic orbitals.", "bonds_in_HSE06": {"broken": ["O105–Hf196", "H235–H236"], "formed": ["O105–H236", "Hf193–O209", "Hf196–H235"]}, "barrier_eV": {"HSE06": 2.47, "HISS": 2.47, "r²SCAN": 2.56, "r²SCAN+rVV10": 2.55, "RPBE": 2.66}, "reverse_barrier_eV": {"HSE06": 0.22, "HISS": 0.2, "r²SCAN": 0.22, "r²SCAN+rVV10": 0.24, "RPBE": 0.23}, "reaction_energy_eV": {"HSE06": 2.24, "HISS": 2.27, "r²SCAN": 2.33, "r²SCAN+rVV10": 2.31, "RPBE": 2.44}, "eV over the neutral site alone and H₂ in the gas": {"start": {"HSE06": 0.27, "HISS": 0.23, "r²SCAN": 0.21, "r²SCAN+rVV10": 0.1, "RPBE": 0.52}, "top": {"HSE06": 2.74, "HISS": 2.7, "r²SCAN": 2.77, "r²SCAN+rVV10": 2.66, "RPBE": 3.19}, "end": {"HSE06": 2.52, "HISS": 2.5, "r²SCAN": 2.54, "r²SCAN+rVV10": 2.42, "RPBE": 2.96}}, "agreement_of_the_functionals": {"spread_of_the_barrier": "0.19 eV, or 8% of HSE06's barrier", "all_give_the_reaction_energy_one_sign": true}, "paths": {"HSE06": {"distance_along_it_angstrom": [0.0, 0.63, 3.17, 3.58, 5.5, 7.95, 9.31], "uncorrected_energy_eV": [0.0, 0.04, 0.18, 0.19, 0.45, 2.48, 2.27], "lengths_angstrom": {"O105–Hf196": [2.47, 2.46, 2.49, 2.5, 3.0, 3.38, 3.11], "O105–H236": [4.06, 3.78, 2.71, 2.67, 1.95, 0.97, 0.99], "Hf193–O209": [3.3, 3.3, 3.29, 3.22, 2.45, 2.33, 2.36], "Hf196–H235": [5.11, 4.69, 3.02, 2.88, 2.38, 1.85, 1.9], "H235–H236": [0.74, 0.74, 0.74, 0.74, 0.75, 1.93, 3.11]}}, "r²SCAN": {"distance_along_it_angstrom": [0.0, 1.24, 3.89, 5.54, 7.0, 9.16, 10.54], "uncorrected_energy_eV": [0.0, 0.05, 0.16, 0.23, 0.5, 2.57, 2.36], "lengths_angstrom": {"O105–Hf196": [2.46, 2.46, 2.49, 2.55, 3.08, 3.35, 3.05], "O105–H236": [4.06, 3.74, 2.58, 2.5, 1.9, 0.98, 0.99], "O107–Hf172": [2.79, 2.82, 2.82, 2.8, 2.89, 2.95, 3.13], "Hf193–O209": [3.27, 3.27, 3.21, 2.43, 2.46, 2.34, 2.34], "Hf196–H235": [5.12, 4.58, 3.25, 2.76, 2.32, 1.85, 1.9], "H235–H236": [0.74, 0.74, 0.74, 0.74, 0.75, 1.87, 3.12]}}}, "hydrogen's_vibrations_in_r²SCAN": {"moving_atoms_with_all_others_held": ["H235", "H236"], "harmonic_modes_per_cm": {"start": [186, 278, 339, 415, 530, 4401], "top": ["587i", 744, 993, 1222, 1662, 3366], "end": [647, 725, 944, 1250, 1428, 3145], "H₂ in the gas": [4437]}, "zero_point_energy_to_add_eV": {"barrier": {"H": 0.114, "D": 0.081}, "top_over_H₂_in_the_gas": {"H": 0.22, "D": 0.16}, "reverse_barrier": {"H": -0.009, "D": -0.007}, "reaction_energy": {"H": 0.123, "D": 0.087}}}, "rates": {"about": "Estimates as (kT/h) exp(−barrier/kT), with any zero-point term above, and with no entropy or tunnelling. They are for atoms that already lie as at that end, so the supply of a reactant isn't in them. A barrier under 0.15 eV has none, nor has a path with no top between its ends, or an end that is held or that lies over a dip. The isotope ratio is from the harmonic partition functions of the modes above. An error of 0.1 eV is a factor of 18 at 125 °C, and of 6 at 400 °C.", "forward at 125 °C": {"log10_per_second": {"HSE06": -19.8, "HISS": -19.8, "r²SCAN": -20.9, "r²SCAN+rVV10": -20.8, "RPBE": -22.2}, "spread_in_decades": 2.4, "rate_over_that_with_D_for_every_moving_H": 0.8}, "forward at 400 °C": {"log10_per_second": {"HSE06": -6.2, "HISS": -6.2, "r²SCAN": -6.9, "r²SCAN+rVV10": -6.8, "RPBE": -7.6}, "spread_in_decades": 1.4, "rate_over_that_with_D_for_every_moving_H": 1.3}, "reverse at 125 °C": {"log10_per_second": {"HSE06": 10.2, "HISS": 10.5, "r²SCAN": 10.2, "r²SCAN+rVV10": 10.0, "RPBE": 10.1}, "spread_in_decades": 0.5, "rate_over_that_with_D_for_every_moving_H": 1.2}, "reverse at 400 °C": {"log10_per_second": {"HSE06": 11.6, "HISS": 11.7, "r²SCAN": 11.6, "r²SCAN+rVV10": 11.4, "RPBE": 11.5}, "spread_in_decades": 0.3, "rate_over_that_with_D_for_every_moving_H": 1.3}}, "electrons_in_HSE06": {"gap of Si, eV": 1.13, "start": {"iao_charges": {"H235": -0.01, "H236": 0.01, "O105": -0.86, "Hf196": 1.66}}, "top": {"iao_charges": {"H235": -0.35, "H236": 0.39, "O105": -0.73, "Hf196": 1.48}}, "end": {"iao_charges": {"H235": -0.36, "H236": 0.39, "O105": -0.72, "Hf196": 1.53}}}, "ends_in_HSE06": {"start": [{"atom": "H235", "bonds_angstrom": {"H236": 0.743}}, {"atom": "H236", "bonds_angstrom": {"H235": 0.743}}, {"atom": "O105", "bonds_angstrom": {"Si101": 1.702, "Si100": 1.72, "Hf196": 2.467}, "bond_angles_degrees": [99.9, 127.9, 131.4]}, {"atom": "Hf196", "bonds_angstrom": {"O209": 1.944, "O192": 1.984, "O220": 2.132, "O147": 2.195, "O111": 2.318, "O133": 2.373, "O105": 2.467}}], "end": [{"atom": "H235", "bonds_angstrom": {"Hf196": 1.903}}, {"atom": "H236", "bonds_angstrom": {"O105": 0.99}}, {"atom": "O105", "bonds_angstrom": {"H236": 0.99, "Si101": 1.798, "Si100": 1.805}, "bond_angles_degrees": [107.3, 109.1, 138.7]}, {"atom": "Hf196", "bonds_angstrom": {"H235": 1.903, "O209": 1.973, "O192": 2.045, "O147": 2.17, "O220": 2.176, "O133": 2.307, "O111": 2.462}}]}, "near_atoms_in_HSE06_angstrom": {"start": {"H236": [4.5, 0.4, 0.11], "O105": [0.58, -0.56, -0.34], "H235": [4.7, -0.3, 0.26], "O220": [-0.11, 1.34, 1.77], "Si101": [1.63, 0.57, -1.04], "Si100": [-0.52, -1.68, -1.05], "O111": [-1.19, -1.99, 0.41], "O112": [2.09, 1.49, 0.25], "Hf196": [-0.07, -0.77, 2.03], "Si219": [1.52, 1.69, 1.75], "O107": [-2.33, 1.94, -0.54], "O192": [-2.0, -0.96, 2.46], "Si90": [0.42, 2.06, -2.36], "O133": [1.93, 0.35, 2.63], "Si91": [-2.09, -0.66, -2.5], "Si98": [-1.24, 3.13, -0.99], "O109": [-0.91, 3.66, 0.5], "Si97": [-3.35, 0.85, -1.28], "Si82": [-0.8, 0.72, -3.87], "Si95": [3.24, -0.75, -2.19], "O209": [0.88, -2.46, 2.22], "H108": [-4.04, 0.08, -0.23], "O147": [-0.1, -0.43, 4.2], "O170": [-4.24, -1.63, 1.92], "Si104": [4.05, -2.69, -0.99], "O154": [4.21, 1.15, 2.51], "Si127": [0.24, -3.81, 2.87], "O115": [4.37, -2.69, 0.63], "Si231": [-0.61, 0.99, 4.86], "O113": [4.93, 2.76, 0.27], "Hf193": [0.86, -2.0, 5.48], "Hf214": [-5.33, 2.45, 2.13]}, "top, those over 0.1 Å from the start": {"H236": [0.0, 0.0, 0.0], "O105": [0.27, -0.3, -0.89], "H235": [1.25, -1.02, 1.05], "Si101": [1.71, 0.72, -1.22], "Si100": [-0.68, -1.79, -1.19], "O111": [-1.1, -2.06, 0.35], "Hf196": [0.07, -0.8, 2.45], "O107": [-2.32, 1.87, -0.67], "Si90": [0.43, 2.19, -2.46], "O133": [1.93, 0.49, 2.82], "Si91": [-2.22, -0.7, -2.58], "O209": [0.79, -2.5, 3.14], "H108": [-4.17, 0.14, -0.27], "O147": [-0.07, -0.35, 4.48], "Si127": [0.09, -3.99, 3.29], "Si231": [-0.59, 1.09, 5.04], "Hf193": [0.84, -2.15, 5.44]}, "end, those over 0.1 Å from the start": {"H236": [-0.67, 0.5, -0.8], "O105": [0.07, -0.16, -0.81], "H235": [1.39, -1.13, 0.87], "Si101": [1.61, 0.7, -1.11], "Si100": [-0.67, -1.78, -1.11], "O111": [-1.0, -2.11, 0.44], "Hf196": [0.1, -0.82, 2.23], "O107": [-2.12, 1.69, -0.76], "O192": [-1.94, -0.98, 2.38], "Si90": [0.46, 2.19, -2.47], "O133": [1.95, 0.44, 2.75], "Si91": [-2.24, -0.78, -2.58], "O109": [-1.03, 3.56, 0.5], "Si97": [-3.4, 0.8, -1.37], "O209": [0.78, -2.47, 3.06], "H108": [-4.12, 0.15, -0.24], "O147": [-0.09, -0.37, 4.34], "Si127": [0.09, -3.96, 3.25], "Si231": [-0.58, 1.05, 4.97], "Hf193": [0.82, -2.11, 5.39]}}, "other_routes_in_r²SCAN": ["Its end relaxed to the start's bonds, or most of the way.", "It came to the given one's energies again."], "run_times": ["r²SCAN relaxation in our DFT code (234 atoms): 97 s on 16 vCPUs (AMD EPYC).", "r²SCAN single point with a search for lower states in our DFT code, 4 runs (234 to 236 atoms): 191 to 731 s each on 16 vCPUs (AMD EPYC, Intel Xeon).", "sketches of the reaction's routes from a model of springs: 5 s on 2 vCPUs (AMD EPYC).", "searches for saddles and their ends with a learned potential, and not DFT (236 atoms): 34 s on one shared H100.", "r²SCAN single point in our DFT code, 3 runs (236 atoms): 48 to 77 s each on 16 vCPUs (AMD EPYC, AMD EPYC 9755).", "r²SCAN relaxation of a reaction's end in our DFT code, 6 runs (236 atoms): 127 to 630 s each on 16 vCPUs (AMD EPYC, AMD EPYC 9755, Intel Xeon, Intel Xeon Platinum 8259CL).", "search of the reaction's routes with the learned potential PET-MAD (236 atoms): 835 s on 16 vCPUs (AMD EPYC).", "r²SCAN elastic band in our DFT code, 2 runs (236 atoms): 1,243 to 1,245 s each on 16 vCPUs (AMD EPYC).", "HSE06 relaxation in our DFT code (234 atoms): 419 s on 16 vCPUs (AMD EPYC).", "HSE06 single point with a search for lower states in our DFT code (234 atoms): 46 s on one H200.", "HSE06 relaxation of a reaction's end in our DFT code, 2 runs (236 atoms): 402 to 905 s each on 16 vCPUs (AMD EPYC, Intel Xeon).", "HSE06 elastic band in our DFT code (236 atoms): 177 s on one H100.", "HSE06 single point with a search for lower states in our DFT code, 3 runs (236 atoms): 48 to 49 s each on one H100.", "HISS single point with a search for lower states in our DFT code, 4 runs (234 to 236 atoms): 65 to 94 s each on one H100.", "RPBE single point with a search for lower states in our DFT code, 4 runs (234 to 236 atoms): 90 to 174 s each on 16 vCPUs (AMD EPYC, Intel Xeon).", "r²SCAN+rVV10 single point with a search for lower states in our DFT code, 4 runs (234 to 236 atoms): 181 to 421 s each on 16 vCPUs (AMD EPYC, Intel Xeon).", "r²SCAN displacements of hydrogen in our DFT code, 3 runs (236 atoms): 417 to 523 s each on 16 vCPUs (AMD EPYC)."]}